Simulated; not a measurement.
{"formula": "Gd2CoSn4", "space_group": "Amm2", "property": "Bader charges", "method": {"name": "r²SCAN, with Bader's analysis of the density", "program": "our DFT code", "known_error": "In our tests on over 100 crystals, our DFT code's and VASP's mean charges of an element differed by 0.01 e in the median, and by about 0.3 e at most, in perchlorates, where our DFT code's match a calculation with all the electrons."}, "notes": ["Sites are numbered by element in the order of the structure's list, and are given only where an element's atoms differ by 0.05 e or more.", "A Bader charge is not an oxidation state: in a salt it's usually smaller, and in an alloy it also counts how the atoms share the space.", "Our own script averages the atoms' charges, and gives any maximum of the density on a bond between two like atoms of a non-metal or metalloid to those atoms.", "Electrons between the atoms, as in an electride, count as an atom's unless the density has a maximum there.", "The values leave out spin–orbit coupling.", "The remaining notes are on the crystal's structure and ground state.", "r²SCAN puts the magnetic metals Cr, Fe and Co too low in energy beside many of their compounds, so one that has been made can seem unstable, most of all where that element is among its competing phases.", "r²SCAN can give a metal moments that are too large, or that the real one lacks, and can choose the wrong order."], "caution": "The crystal's structure or ground state is in some doubt; see the notes after the results.", "structure": {"cell": {"a": 4.45, "b": 4.459, "c": 17.035}, "sites": [["Gd", "2a", 0, 0, 0], ["Gd", "2b", 0.5, 0, 0.209], ["Co", "2a", 0, 0, 0.7959], ["Sn", "2a", 0, 0, 0.363], ["Sn", "2a", 0, 0, 0.6516], ["Sn", "2b", 0.5, 0, 0.5389], ["Sn", "2b", 0.5, 0, 0.8616]], "relaxed_in": "r²SCAN", "starting_structure": "a calculated one, made by putting other elements into a structure from the Materials Project or the Crystallography Open Database and relaxing it with the learned potential PET-OMat"}, "values": {"mean_charges_e": {"Gd": 1.46, "Co": -0.59, "Sn": -0.58}, "charges_of_unlike_sites_e": {"Gd1": 1.4, "Gd2": 1.52, "Sn1": -0.34, "Sn2": -0.89, "Sn3": -0.76, "Sn4": -0.35}, "mean_basin_volumes_Å3": {"Gd": 19.7, "Co": 16.1, "Sn": 28.4}}, "ground_state": {"method": "r²SCAN", "program": "our DFT code", "energy_above_hull_meV_per_atom": 35, "magnetic_order": "antiferromagnetic", "kind_of_order_is_decided_in_this_method": false}, "notes_on_the_results": {"notes": ["The remaining notes are on the crystal's structure and ground state.", "The magnetic order is undecided, since the lowest states are too close to rank with confidence.", "In its magnetic order, a distortion shifts atoms by up to 0.02 Å, which is averaged out in the structure that is given."]}, "run_times": {"this_property": ["Our DFT code, r²SCAN single point with Bader charges (14 atoms, 288 k-points, spin-polarised): 2.4 min on 16 vCPUs (Intel Xeon)."]}}